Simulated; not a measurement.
{"formula": "Fe2CoSi", "space_group": "Immm", "property": "relaxed structure and formation energy", "method": {"name": "r²SCAN", "program": "dft", "known_error": "On magnetic metals in our tests, it missed measured formation enthalpies by 0.08 eV per atom and volumes by 2% on average. Its competing phases and elements may have used any of our builds. Put on one zero, their energies agreed within 0.13 meV per atom in nine of ten, but about one magnetic run in fifty ended in another state."}, "notes": ["A learned potential took the relaxation's first steps, and DFT finished it. No distortion of lower symmetry was looked for, except any that an order of spins or orbitals brings, so the crystal may be unstable against one.", "The hull is built from a list of measured and predicted phases of these elements, in the same method. Most of those were relaxed by a learned potential and then loosely by DFT, which in a few left the potential's cell as it was.", "In our tests the cohesive energies of 22 transition metals missed by 0.4 eV per atom on average, and a compound carries its elements' errors in proportion.", "The states at the Fermi level are averaged over about 0.1 eV.", "The formation energy is relative to ferromagnetic bcc Fe, ferromagnetic fcc Co (lower in r²SCAN than its usual form) and diamond Si.", "r²SCAN puts the magnetic metals Cr, Fe and Co too low in energy beside many of their compounds, so one that has been made can seem unstable, most of all where that element is among its competing phases. In our tests, the formation energies of CoSb, Co₂P, Zr₂Co, HfCo₂, FeGe, FeSi and Cr₃Si lay about 0.1 to 0.2 eV per atom above measured ones, but those of Pt's alloys with Cr or Fe (CrPt₃, FePt, FePt₃ and Fe₃Pt) lay about as far below.", "r²SCAN can give a metal moments that are too large, or that the real one lacks, and can choose the wrong order."], "values": {"formation_energy_eV_per_atom": -0.25, "energy_above_hull_meV_per_atom": 78, "cohesive_energy_eV_per_atom": 4.93, "band_gap_eV": 0.0, "states_at_fermi_level_per_eV_per_atom": 0.42, "unenhanced_sommerfeld_coefficient_mJ_per_K2_per_mol_of_atoms": 0.99, "density_g_per_cm3": 7.42, "volume_Å3_per_atom": 11.12, "magnetic_order": "ferromagnetic", "kind_of_order_is_decided_in_this_method": true, "net_moment_μB_per_formula_unit": 6.26, "dimensions_of_bonding": 3, "is_polar": false, "nearest_neighbours_Å": {"Co–Si": 2.42, "Fe–Fe": 2.42}, "neighbours": {"Fe": "6 Fe (4 at 2.42 and 2 at 2.90 Å), 4 Co (2 at 2.43 and 2 at 2.79 Å) and 4 Si (2 at 2.47 and 2 at 2.75 Å)", "Co": "4 Si at 2.42 Å and 8 Fe (4 at 2.43 and 4 at 2.79 Å)", "Si": "4 Co at 2.42 Å and 8 Fe (4 at 2.47 and 4 at 2.75 Å)"}, "shortest_distances_of_other_pairs_Å": {"Co–Co": 2.9, "Si–Si": 2.9}, "lowest_mixture_of_other_formulas": [{"formula": "Fe3Co3Si2", "space_group": "R3m", "share_of_atoms": 0.667, "formation_energy_eV_per_atom": -0.383, "structure_is_from": "the Materials Project"}, {"formula": "Fe3Si", "space_group": "Pm-3n", "share_of_atoms": 0.333, "formation_energy_eV_per_atom": -0.217, "structure_is_from": "our own calculations"}], "energy_above_that_mixture_meV_per_atom": 78}, "measured": ["Measured on CoFe2Si (F-43m): saturation moment per atom 1.3 μB (polycrystal, 1.8 K, SQUID magnetometry).", "Measured on Fe2CoSi (F-43m): saturation moment per atom 1.22 μB (polycrystal, 5 K, SQUID magnetometry at 5 T)."], "structure": {"cell": {"a": 2.896, "b": 3.879, "c": 7.921}, "sites": [["Fe", "4i", 0, 0, 0.2469], ["Co", "2b", 0, 0.5, 0.5], ["Si", "2d", 0.5, 0, 0.5]], "relaxed_in": "r²SCAN", "before_relaxation": {"source": "a calculated one from the Alexandria database", "space_group": "Immm", "cell": {"a": 2.91, "b": 3.871, "c": 7.892}, "sites": [["Fe", "4i", 0, 0, 0.2535], ["Co", "2b", 0, 0.5, 0.5], ["Si", "2d", 0.5, 0, 0.5]]}}, "notes_on_the_results": {"notes": ["Another structure of this formula, one from the Materials Project in space group F-43m, lies 65 meV per atom below the crystal. That structure has a formation energy of −0.315 eV per atom and 10.8 Å³ per atom, and is listed with 4 atoms in its primitive cell. On its own mesh of k-points, that structure's gap is zero in r²SCAN.", "The Fe₃Si in the mixture lies 15 meV per atom below a measured form, which is in space group Fm-3m (COD 9015475)."]}, "run_times": {"relaxation_and_ground_state": ["The learned potential PET-OMat, first guess at the structure, which DFT may not use (4 atoms): 7 s on 4 vCPUs (Intel Xeon).", "r²SCAN single point, 8 runs: from 7 s (4 atoms, 192 k-points, spin-polarised) to 20 s (8 atoms, 512 k-points, spin-polarised, light settings) on 4 vCPUs (AMD EPYC), summing to 1.9 min.", "r²SCAN single point, 10 runs (spin-polarised): from 5 s (8 atoms, 512 k-points, light settings) to 17 s (16 atoms, 500 k-points) on 16 vCPUs (AMD EPYC), summing to 1.8 min.", "r²SCAN relaxation, 6 runs (spin-polarised): from 9 s (4 atoms, 960 k-points, 6 steps) to 38 s (4 atoms, 5,488 k-points, 6 steps) on 16 vCPUs (AMD EPYC), summing to 1.9 min.", "r²SCAN single point with band energies (4 atoms, 5,488 k-points, bands at 813 k-points, spin-polarised): 16 s on 16 vCPUs (AMD EPYC).", "Together these used 71 vCPU-minutes."]}}